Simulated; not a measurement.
{"material": "amorphous B₃₇N₃₂H₃₁ at 2.405 g/cm³", "family": "covalent amorphous films", "design": {"base": "B", "second": "H", "second_percent": 31, "third": "N", "third_percent": 32, "fourth": null, "fourth_percent": 0, "packing": 86}, "nominal_atomic_percent": {"B": 37.0, "H": 31.0, "N": 32.0}, "method": "One cell of this glass, which learned potentials quenched from the melt and DFT then relaxed. One cell's values scatter about the glass's. Springs hindered gas molecules from forming while it was hot, and where there is Si they also hinder any O from bonding to C or H. The density is an input. So fast a quench leaves far more dangling bonds than a real film has, and the composition may really crystallise or unmix. VASP then calculated the cells in r²SCAN+rVV10 at one k-point, without spin. A cell counts as relaxed if no force is over 0.15 eV/Å. A learned potential proposes how the ions follow a strain or a field, and directions in which it slides are pinned. That can leave one cell's modulus a fifth too high. The moduli are Voigt's averages, an upper bound. Neighbours are counted within 0.4 Å of the sum of their covalent radii but not across four-membered rings, and their means are over the atoms other than hydrogen. The mean bond length averages each kind of bond's median, and leaves out bonds to hydrogen. The formation energy is from the elements' crystals and molecules, whose runs had their own cutoff and k-meshes, with no correction. The electrons' responses are plain r²SCAN's. The spectrum is of independent electrons on a finer mesh, with the empty bands raised by HSE06's shift. The index is at 633 nm, from ε∞ in a finite field, with that spectrum's dispersion. A defect's absorption can pull a cell's index below √ε∞.", "check_against_measurements": {"summary": "Against measurements on deposited films, at their measured densities, this method's mean error, and its root-mean-square error in a change, were: Young's modulus 15% high and 31% (9 cases, and 4 with no value); index 31% high and 76% (10 cases, and 7 with no value); dielectric constant κ 4% low and 23% (13 cases, and 1 with no value). Over amorphous materials of all sorts, they were 1% high and 2% for 50 bond lengths, and 1% high and 13% for 53 coordination numbers. The index did no better than predicting no change. No formation energy or thermal conductivity was compared.", "properties": {"Young's modulus": {"bar": "missed, with an error in a change of 31%, against a bar of 22% and 143% for predicting no change", "least_change_taken_as_resolved": "37%"}, "dielectric constant κ": {"bar": "missed, with an error in a change of 23%, against a bar of 15% and 40% for predicting no change", "least_change_taken_as_resolved": "27%"}, "mean bond length": {"bar": "missed, with an error in a change of 2.7% among films, against a bar of 2% and 22% for predicting no change", "least_change_taken_as_resolved": "4%"}, "mean coordination number": {"bar": "missed, with an error in a change of 13% (15% among films), against a bar of 10% and 69% for predicting no change", "least_change_taken_as_resolved": "17%"}}, "failed": {"refractive index": "an error in a change of 76%, against a bar of 3.5% and 18% for predicting no change"}}, "atoms_in_the_cell": {"B": 47, "H": 39, "N": 40}, "density_g_per_cm3": 2.405, "youngs_modulus_gpa": 298.396, "mean_coordination": 3.793, "mean_bond_length_angstrom": 1.551, "formation_energy_ev_per_atom": -0.541, "pressure_gpa": 12.118, "bulk_modulus_gpa": 186.592, "shear_modulus_gpa": 120.958, "failures": [], "structure_from_the_learned_potential": {"cubic_cell_side_angstrom": 9.145, "positions_angstrom": {"B": [[5.027, 6.353, 0.421], [2.57, 3.069, 3.945], [5.794, 0.581, 7.979], [5.229, 6.956, 2.828], [7.379, 4.291, 0.672], [3.628, 5.163, 0.223], [2.661, 7.421, 8.761], [1.123, 5.025, 3.441], [7.354, 7.046, 1.315], [4.039, 1.199, 4.39], [1.772, 0.999, 2.591], [1.752, 8.842, 1.375], [2.946, 2.36, 6.475], [5.47, 2.227, 6.187], [4.167, 6.333, 7.104], [2.506, 1.17, 8.653], [7.615, 8.83, 8.715], [7.961, 1.453, 3.674], [0.663, 5.768, 7.95], [5.766, 6.634, 5.313], [6.532, 4.814, 2.058], [3.469, 6.718, 4.561], [6.062, 8.08, 7.507], [1.345, 7.919, 3.723], [2.669, 2.823, 1.096], [7.143, 4.564, 4.593], [2.863, 6.672, 2.091], [6.538, 2.271, 1.668], [0.324, 2.579, 6.42], [0.976, 3.329, 8.195], [4.662, 4.002, 7.482], [1.744, 5.082, 1.781], [7.743, 2.225, 8.503], [0.404, 1.942, 1.05], [1.932, 0.822, 4.95], [0.244, 3.066, 4.81], [0.921, 6.558, 1.246], [5.241, 3.306, 3.849], [7.457, 8.3, 5.052], [0.48, 2.894, 2.372], [8.361, 5.023, 1.979], [4.848, 1.362, 0.055], [1.646, 0.447, 6.471], [0.888, 8.211, 8.388], [1.494, 4.507, 5.962], [6.624, 9.09, 2.023], [1.851, 7.132, 6.262]], "H": [[2.763, 4.766, 7.508], [7.667, 1.132, 5.838], [0.938, 4.567, 8.637], [0.43, 1.374, 6.704], [5.961, 4.077, 4.586], [8.614, 5.776, 7.93], [4.876, 3.54, 1.849], [6.551, 5.04, 6.475], [7.898, 3.768, 5.052], [3.922, 1.132, 3.203], [8.976, 0.573, 5.093], [3.86, 4.47, 4.809], [8.239, 4.003, 7.512], [0.046, 8.243, 6.467], [2.713, 0.407, 1.911], [4.914, 9.003, 3.325], [0.558, 5.967, 3.811], [7.361, 4.956, 8.842], [6.069, 1.468, 4.263], [5.418, 8.639, 5.589], [3.479, 8.307, 7.063], [7.517, 6.154, 3.438], [5.564, 1.6, 1.133], [7.775, 6.028, 5.933], [7.345, 7.967, 3.899], [8.308, 7.593, 5.505], [5.409, 1.048, 6.773], [8.974, 0.208, 2.171], [4.636, 8.617, 1.797], [3.778, 4.699, 3.234], [6.541, 2.685, 6.44], [5.785, 4.176, 7.829], [0.191, 7.678, 3.862], [4.95, 5.039, 0.356], [6.184, 6.047, 7.929], [7.343, 7.86, 7.841], [4.1, 0.092, 4.893], [8.938, 8.666, 8.76], [5.877, 6.747, 3.974]], "N": [[6.165, 8.004, 5.879], [7.956, 0.627, 4.983], [5.442, 6.736, 8.068], [7.319, 0.933, 8.088], [1.689, 3.302, 6.836], [3.608, 1.824, 0.367], [1.408, 2.286, 0.035], [8.564, 6.409, 1.502], [6.004, 6.285, 1.648], [2.858, 4.279, 1.074], [7.082, 1.188, 2.583], [2.696, 1.092, 7.223], [7.338, 2.854, 0.561], [3.549, 6.684, 0.654], [0.492, 4.339, 2.251], [2.826, 1.99, 4.956], [1.705, 7.598, 2.162], [6.878, 5.605, 5.684], [4.299, 2.97, 6.686], [7.42, 5.156, 3.28], [3.863, 3.941, 3.924], [8.644, 3.079, 7.64], [0.571, 0.586, 1.605], [3.674, 5.032, 7.846], [1.449, 4.039, 4.538], [3.876, 6.581, 3.158], [1.269, 5.755, 6.583], [2.095, 2.467, 2.561], [2.113, 8.855, 9.089], [4.417, 6.207, 5.611], [7.149, 8.417, 0.894], [2.232, 7.269, 4.844], [5.742, 3.442, 2.397], [0.972, 8.305, 6.884], [8.916, 2.458, 3.627], [3.121, 7.37, 7.303], [5.318, 2.012, 4.658], [1.213, 6.818, 8.882], [5.336, 8.489, 2.546], [1.584, 0.257, 3.778]]}}, "structure_relaxed_by_dft": {"cubic_cell_side_angstrom": 9.145, "positions_angstrom": {"B": [[5.031, 6.369, 0.418], [2.529, 3.044, 3.906], [5.902, 0.621, 8.002], [5.187, 6.986, 2.82], [7.243, 4.303, 0.649], [3.621, 5.155, 0.213], [2.679, 7.412, 8.772], [1.145, 5.004, 3.414], [7.342, 7.044, 1.336], [4.049, 1.233, 4.366], [1.71, 0.998, 2.607], [1.783, 8.844, 1.381], [2.975, 2.355, 6.451], [5.506, 2.209, 6.179], [4.171, 6.339, 7.109], [2.547, 1.177, 8.66], [7.628, 8.842, 8.758], [7.966, 1.441, 3.629], [0.692, 5.735, 7.965], [5.771, 6.654, 5.358], [6.475, 4.856, 2.088], [3.461, 6.72, 4.563], [6.098, 8.082, 7.519], [1.317, 7.903, 3.716], [2.656, 2.791, 1.065], [7.11, 4.569, 4.631], [2.801, 6.586, 2.102], [6.51, 2.328, 1.698], [0.329, 2.581, 6.437], [1.055, 3.307, 8.179], [4.675, 4.024, 7.427], [1.798, 5.053, 1.788], [8.068, 2.082, 8.812], [0.232, 1.889, 0.848], [1.95, 0.797, 4.963], [0.253, 3.023, 4.772], [0.926, 6.561, 1.239], [5.184, 3.332, 3.858], [7.438, 8.332, 5.038], [0.45, 2.858, 2.256], [8.384, 5.067, 2.09], [4.912, 1.376, 0.045], [1.691, 0.418, 6.493], [0.905, 8.202, 8.406], [1.498, 4.492, 5.948], [6.56, 9.132, 2.013], [1.833, 7.109, 6.269]], "H": [[2.771, 4.798, 7.471], [7.652, 1.192, 5.764], [1.024, 4.584, 8.635], [0.463, 1.369, 6.654], [5.88, 4.159, 4.613], [8.638, 5.719, 7.963], [4.809, 3.565, 1.871], [6.597, 5.085, 6.514], [7.723, 3.689, 5.116], [3.937, 1.195, 3.171], [8.978, 0.558, 5.084], [3.798, 4.425, 4.853], [8.206, 3.9, 7.599], [0.031, 8.261, 6.481], [2.737, 0.389, 1.938], [4.817, 9.043, 3.26], [0.564, 5.95, 3.787], [7.427, 5.002, 8.855], [6.067, 1.511, 4.188], [5.402, 8.666, 5.616], [3.462, 8.303, 7.064], [7.477, 6.166, 3.482], [5.578, 1.563, 1.169], [7.804, 6.073, 5.939], [7.255, 8.001, 3.883], [8.288, 7.608, 5.467], [5.429, 1.025, 6.727], [8.989, 0.077, 2.057], [4.594, 8.626, 1.735], [3.731, 4.74, 3.283], [6.583, 2.652, 6.455], [5.808, 4.246, 7.724], [0.152, 7.66, 3.832], [4.994, 5.057, 0.32], [6.19, 6.046, 7.939], [7.39, 7.832, 7.858], [4.142, 0.108, 4.833], [8.984, 8.648, 8.856], [5.852, 6.81, 3.983]], "N": [[6.164, 8.034, 5.897], [7.96, 0.634, 4.953], [5.462, 6.751, 8.072], [7.369, 0.931, 8.144], [1.735, 3.301, 6.808], [3.673, 1.774, 0.389], [1.524, 2.319, 0.041], [8.553, 6.396, 1.496], [5.984, 6.311, 1.68], [2.928, 4.259, 1.086], [7.046, 1.208, 2.584], [2.728, 1.086, 7.214], [7.185, 2.932, 0.556], [3.559, 6.667, 0.65], [0.486, 4.341, 2.18], [2.832, 1.982, 4.937], [1.69, 7.584, 2.158], [6.901, 5.642, 5.706], [4.341, 2.96, 6.676], [7.407, 5.164, 3.305], [3.806, 3.946, 3.942], [8.743, 3.046, 7.719], [0.606, 0.577, 1.626], [3.686, 5.03, 7.833], [1.393, 4.022, 4.528], [3.864, 6.558, 3.16], [1.255, 5.73, 6.58], [2.047, 2.449, 2.536], [2.135, 8.85, 9.094], [4.43, 6.211, 5.612], [7.161, 8.415, 0.944], [2.21, 7.243, 4.843], [5.682, 3.488, 2.428], [0.96, 8.303, 6.902], [8.886, 2.475, 3.578], [3.119, 7.361, 7.31], [5.329, 2.035, 4.647], [1.223, 6.804, 8.885], [5.271, 8.517, 2.505], [1.582, 0.234, 3.801]]}}, "run_times": ["melt and quenches on learned NEPs in LAMMPS, and an anneal on PET-MAD-S 1.6, 6 runs (126 to 130 atoms): 6,011 to 6,197 s each on 4 vCPUs (AMD EPYC).", "r²SCAN+rVV10 relaxation in VASP, 5 runs (126 to 130 atoms): 467 to 1,145 s each on 16 vCPUs (AMD EPYC, Intel Xeon).", "r²SCAN response to a field in VASP, 3 runs (128 to 130 atoms): 331 to 603 s each on 16 vCPUs (AMD EPYC, Intel Xeon).", "r²SCAN+rVV10 force constants in VASP, with no result: 330 s on 16 vCPUs (Intel Xeon).", "r²SCAN+rVV10 elastic constants in VASP, 5 runs (126 to 130 atoms): 714 to 1,464 s each on 16 vCPUs (AMD EPYC, Intel Xeon).", "HSE06 levels in VASP, 3 runs (128 to 130 atoms): 73 to 80 s each on 16 vCPUs (AMD EPYC, Intel Xeon).", "r²SCAN optical spectrum in VASP, 3 runs (128 to 130 atoms): 215 to 810 s each on 16 vCPUs (AMD EPYC, Intel Xeon).", "r²SCAN+rVV10 force constants in VASP, 2 runs (128 to 130 atoms): 788 to 1,363 s each on 16 vCPUs (AMD EPYC)."]}